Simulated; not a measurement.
{"formula": "Na8Ga2O7", "space_group": "P2_1/c", "property": "point defect", "of": {"defect": "interstitial Na"}, "method": {"name": "DD-RSH-CAM supercell at one k-point, with the atoms held where r²SCAN left them after a search in PBEsol, and corrected for its size", "program": "VASP 6.6.1, with our DFT code for the band gap and the permittivities, and pydefect 0.10.1 for the correction"}, "notes": ["Charges from +1 to −1 were calculated, in a supercell of 68 atoms whose images lie 8.6 Å apart. There, at one mean-value k-point, away from Γ, VASP relaxed six defect structures with PBEsol, and then, with r²SCAN, the best at each charge that the defect held. A relaxation stops, often at its first step in the second functional, once it is predicted to gain under 4 meV more in the first or 8 meV in the second, and that gain is counted. One that runs out of steps may have up to 50 meV left. The size correction (after Kumagai and Oba) uses a static permittivity of 7.4 to 9.9 by axis.", "Only its likeliest places were calculated, so a lower one may have been missed. Only the nearest neighbours are listed, so longer bonds may be left out.", "The remaining notes are on the crystal's structure and ground state.", "The gap in r²SCAN is typically 20 to 30% too narrow, by our tests."], "caution": "Some of these results are doubtful; see the notes after them.", "structure": {"cell": {"a": 8.611, "b": 10.914, "c": 9.969, "beta": 107.69}, "sites": [["Na", "4e", -0.0002, 0.2321, 0.1277], ["Na", "4e", 0.0687, 0.0281, 0.6434], ["Na", "4e", 0.1596, 0.5039, 0.4828], ["Na", "4e", 0.2132, 0.2502, 0.9294], ["Na", "4e", 0.2435, 0.5539, 0.7904], ["Na", "4e", 0.3824, 0.026, 0.5781], ["Na", "4e", 0.3946, 0.7402, 0.4679], ["Na", "4e", 0.4139, 0.0381, 0.8566], ["Ga", "4e", 0.1927, 0.7158, 0.154], ["Ga", "4e", 0.4068, 0.2026, 0.226], ["O", "4e", 0.0446, 0.6526, 0.6073], ["O", "4e", 0.1729, 0.616, 0.9976], ["O", "4e", 0.1784, 0.6184, 0.3013], ["O", "4e", 0.2503, 0.1757, 0.6834], ["O", "4e", 0.3979, 0.1115, 0.379], ["O", "4e", 0.394, 0.1106, 0.0675], ["O", "4e", 0.3971, 0.7021, 0.7175]], "relaxed_in": "r²SCAN", "starting_structure": "a measured one from the Crystallography Open Database"}, "values": {"host_band_gap_eV": 6.31, "stable_charges": [1, 0], "transition_levels": [{"charges": "+1/0", "above_valence_band_eV": 6.23, "below_conduction_band_eV": 0.07, "kind": "shallow donor"}]}, "ground_state": {"method": "r²SCAN", "program": "our DFT code", "energy_above_hull_meV_per_atom": 0, "magnetic_order": "none"}, "notes_on_the_results": {"notes": ["VASP then ran DD-RSH-CAM on two of the defect's structures and on the perfect cell, with the atoms held. Those are the states that were stable in r²SCAN or might become so, and the hybrid hasn't tested any other charge. The valence-band top is the perfect cell's highest level, moved by r²SCAN's step from its k-point to the true top, and the gap of 6.3 eV is DD-RSH-CAM's by our DFT code. DD-RSH-CAM's share of exact exchange falls from 100% at short range to 36% at long range, which is the inverse of the crystal's electronic permittivity, and is half way between at 0.4 Å.", "As the Fermi level rises through the gap, the defect's charge goes from +1 to 0. (+1/0) is shallow: no deeper state of its electron was found, and a hydrogen-like model with a calculated band mass of 0.39 free-electron masses binds it by roughly 0.075 eV. No negative state was found to be stable in the gap.", "Counting from the valence-band top, the study from r²SCAN's energies, in HSE06's gap of 4.0 eV, has (+1/0) shallow, about 0.075 eV from the conduction-band bottom by a hydrogen-like model.", "At a charge of +1, it has 4 O at 2.23 to 2.57 Å and 3 Na at 2.38 to 2.44 Å, and one O atom has moved 1.0 Å towards it.", "In DD-RSH-CAM some of the charge is in a band at a charge of 0, so that state is left out.", "These further numbers aren't settled. A state at a charge of 0 isn't counted, since some of the charge is in a band. If it is counted, then by DD-RSH-CAM's own states, at +1 and 0, (+1/0) lies 0.12 eV below the conduction-band bottom. The energy of so spread an electron depends on the cell. At its one k-point, the perfect crystal's lowest empty level lies 0.65 eV above the conduction-band bottom, and the electron gains up to 0.66 eV by exchange with itself.", "A shallow level's depth isn't the hybrid's own, since the model takes its mass and permittivity from the study in r²SCAN. In our tests on nine oxides of Zn, Cd or main-group metals, DD-RSH-CAM's gap was always wider than the measured one, by 0.7 eV on average. So this gap may be too wide, and levels may lie nearer one edge or both than is given."], "on_the_method": {"known_error": "This sort of defect wasn't checked systematically, but donors' levels deeper than 0.1 eV were 0.4 eV from measured ones on average, and anion vacancies' 0.2 eV."}}, "run_times": {"this_property": ["Our DFT code, r²SCAN DFPT permittivity and Born charges with their ground state (68 atoms, 12 k-points, further k-points of its own for the field's response): 2.3 min on 16 vCPUs (Intel Xeon).", "Our DFT code, RPA@r²SCAN dielectric matrix at one q-point with its ground state (68 atoms, 1 k-point, 3,723 empty bands, 100 eV screening cutoff): 5.5 min on 16 vCPUs (Intel Xeon).", "Our DFT code, DD-RSH-CAM single point (68 atoms, 12 k-points): 9.1 min on 32 vCPUs (Intel Xeon).", "Our DFT code, DD-RSH-CAM's screened stand-in single point with band energies (68 atoms, 12 k-points, bands at 1 k-point): 5.2 min on 32 vCPUs (Intel Xeon).", "Our DFT code, r²SCAN single point (68 atoms, 12 k-points): 8 s on 16 vCPUs (AMD EPYC).", "Our DFT code, HSE06 single point with band energies (68 atoms, 12 k-points, bands at 1 k-point): 4.1 min on 32 vCPUs (AMD EPYC).", "Our DFT code, r²SCAN single point with band energies (68 atoms, 24 k-points, bands at 4 k-points): 17 s on 16 vCPUs (AMD EPYC).", "Our DFT code, r²SCAN DFPT Γ-point phonons, permittivity and Born charges with their ground state (68 atoms, 12 k-points, further k-points of its own for the field's response): 6.3 min on 16 vCPUs (AMD EPYC).", "pydefect, finite-size charge corrections, 7 runs: 1 to 3 s each on 4 vCPUs (AMD EPYC), summing to 12 s.", "Its runs, timed or not, include those on the perfect crystal, and the semilocal search for the defect's structures."]}}